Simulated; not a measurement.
{"title": "an adsorbed RuO₂ taking Cl from the terrace, and leaving as RuO₂Cl, on Ru(0001) with 1 Cl on the cell's terrace", "sort": "a metal adatom's uptake of a ligand, and its desorption", "process": "chemical etching, by neutral molecules or atoms in a vacuum, with no ions, light or solvent", "equation": "*RuO₂ + *Cl → RuO₂Cl(g)", "notation": "A star marks an atom or group that is bound to the metal, and (g) one molecule in the gas. The adatom is written with every ligand that touches it, whether or not that also touches the terrace.", "surface": "Ru(0001), with one Ru adatom as *RuO₂, and 1 further Cl on the terrace in each cell (1.0 per nm²). A learned potential relaxed 240 arrangements, and DFT 3 of the lowest that have just those ligands on the adatom, a further Cl near it and a whole terrace. The lowest that kept those ligands and the terrace in DFT began the search for paths. But the energies count from a form that r²SCAN+rVV10 puts about 0.11 eV lower. It came from a later check, which compared the minima that DFT had already met with any new ones that a learned potential proposed and DFT relaxed, with the further Cl at any distance. Another may be lower still.", "series": [{"series": "A metal's adatom takes a ligand from the terrace and desorbs (the element that it takes: Cl; the atoms of that element that it already has: 0; its other ligands, which are O atoms: 2; the atoms of that element on the cell's terrace: 1)", "what_changes": "the metal and its face", "here": "Ru on Ru(0001)"}, {"series": "A metal's adatom takes a ligand from the terrace and desorbs (the metal and its face: Ru on Ru(0001); the atoms of that element that it already has: 0; its other ligands, which are O atoms: 2; the atoms of that element on the cell's terrace: 1)", "what_changes": "the element that it takes", "here": "Cl"}, {"series": "A metal's adatom takes a ligand from the terrace and desorbs (the metal and its face: Ru on Ru(0001); the element that it takes: Cl; its other ligands, which are O atoms: 2; the atoms of that element on the cell's terrace: 1)", "what_changes": "the atoms of that element that it already has", "here": 0}, {"series": "A metal's adatom takes a ligand from the terrace and desorbs (the metal and its face: Ru on Ru(0001); the element that it takes: Cl; the atoms of that element that it already has: 0; the atoms of that element on the cell's terrace: 1)", "what_changes": "its other ligands, which are O atoms", "here": 2}, {"series": "A metal's adatom takes a ligand from the terrace and desorbs (the metal and its face: Ru on Ru(0001); the element that it takes: Cl; the atoms of that element that it already has: 0; its other ligands, which are O atoms: 2)", "what_changes": "the atoms of that element on the cell's terrace", "here": 1}], "method": {"slab": "The slab was cut from the bulk crystal, with 4 atomic layers. The lowest 2 are held at the bulk's places. For this record DFT relaxed all but the 32 held atoms of the slab's 68 (Ru₆₅O₂Cl), in a periodic cell of 10.79 by 10.79 Å at 120° (1.01 nm²) that is 22.5 Å high.", "dft": "Plane-wave PAW DFT, with a cutoff of 540 eV (around which the plane waves fade out), a 3×3 mesh of k-points shifted from Γ by 0.5 and 0.5 of a step, Gaussian smearing of 0.2 eV and a dipole correction. Each gas is one molecule in a box, at the same cutoff. Structures were converged on r²SCAN+rVV10's own forces, to 0.03 eV/Å unless a doubt says otherwise, by our optimiser, in which a learned potential only chooses the next point. Each energy is then a single point with a search for lower electronic states, magnetic ones included. The values in rev-vdW-DF2 and RPBE are such single points on r²SCAN+rVV10's structures, and not those methods' own minima or saddles. RPBE has no dispersion term, so can put a state that dispersion binds, as it does a large adsorbed molecule, far too high.", "search": "Paths were searched with the potential PET-MAD (PET-MAD-S 1.6, learned from r²SCAN without spin), with D3(BJ) added. From 2 choices of reacting atoms it relaxed 95 poses with the bonds half made, tried to climb from 2 of them to saddles, and drove the bonds from 10 other starts, and found 11 paths, repeats included. The choices were of these sorts: with Cl pulled along the terrace; with Cl pulled off the terrace. 2 of the lowest paths were then tried in DFT. The record gives the lowest, preferring those without side reactions. Each saddle has a negative curvature in DFT, and was followed down on both sides. A lower path, or another reaction altogether, may exist. Beside those counts, a second search from 21 new starts, with another learned potential, offered DFT two further paths. The path that is given came from it. A further search with the first potential set a terrace's Cl down all around the group, and pulled it in from 2 places where it came to rest. That gave no path, or none that looked clearly better, for DFT to follow. The path leaves out a move of over 1 Å on the terrace. So a learned potential tried 372 hops, turns and uptakes, in search of a whole route, with any minima that the terrace's symmetry or an exchange of like atoms relates taken as one. DFT sized 2 routes, by a few steps of relaxation at new minima, and across the proposed modes of new saddles. DFT tried and failed to follow 1 route to a sound product.", "zero_point_terms": "They are harmonic, from the vibrations of 9 atoms at and around the reacting bonds, with all the others held.", "warnings": "The optimiser's points go through the program's interface for dynamics, which can warn of a trajectory's energy whenever the search jumps to an unrelated structure. A real change of electronic state at a given structure shows against its single point, and is then listed as a doubt."}, "known_errors": ["This sort of step hasn't been checked against measurements. In a related check of 14 measured bonds of H, O, Cl and I atoms to metals, r²SCAN+rVV10 overbound by a mean 12% (28% in the four with a halogen), where RPBE erred by 5%.", "In 25 such steps whose site and path were searched again, from other seeds and harder, the barrier moved by a mean 0.09 eV (16%). It fell by 0.1 to 0.2 eV in four, and rose by 0.1 to 0.5 eV in six. ", "Energies are electronic ones, extrapolated to no smearing, with no zero-point, thermal or entropy terms and no spin–orbit coupling. They hold for this slab and coverage, and the slab's size wasn't varied for this case.", "The adatom stands for one that a step edge, an ion or earlier etching has supplied, and the cost of making it isn't included. Real metals often etch through a thicker reacted layer, or as dimers and trimers, which weren't calculated."], "doubts": ["The leaving molecule has an open shell, for which semilocal DFT without spin–orbit coupling is less sure. That bears only on the energies to the gas.", "Some of these results are doubtful; see the notes after them."], "reacting_bonds": {"mechanism_searched": "The adatom binds one more Cl, which may also stay bound to the terrace. The path ends at the adsorbed RuO₂Cl, if that has a minimum, and the desorption is then given only as an energy.", "bonds_to_form": ["Ru65–Cl68"], "bonds_free_to_break_or_stay": ["Ru57–Cl68", "Ru53–Cl68"]}, "outcome": "One saddle was found on the path. The step's largest rise is from the surface before the step to the products apart. The barrier counts from before a move of 2.7 Å to the path's start, whose own saddle wasn't located. At the path's end the new ligand is on 1 terrace atom.", "values": [{"quantity": "barrier", "definition": "The energy of the saddle less that of the surface before the step. The path itself starts 0.07 eV above the latter, and no saddle between those two was converged.", "eV": {"r²SCAN+rVV10": 1.16, "rev-vdW-DF2": 1.13}, "zero_point_term_to_add_eV": {"r²SCAN+rVV10": -0.04}}, {"quantity": "reverse barrier", "definition": "The energy of the saddle less that of the path's end.", "eV": {"r²SCAN+rVV10": 0.1, "rev-vdW-DF2": 0.15, "RPBE": 0.19}, "agreement": "The slab's 2 methods with dispersion span 0.05 eV.", "zero_point_term_to_add_eV": {"r²SCAN+rVV10": -0.01}}, {"quantity": "largest rise", "definition": "Each method's own largest rise from one state to a later one, between the reactants and the products, among the states that it calculated. In r²SCAN+rVV10 it's from the surface before the step to the products apart.", "eV": {"r²SCAN+rVV10": 5.74, "rev-vdW-DF2": 5.2, "RPBE": 3.35}, "agreement": "The slab's 2 methods with dispersion span 0.54 eV, or 9% of r²SCAN+rVV10's value.", "zero_point_term_to_add_eV": {"r²SCAN+rVV10": -0.04}}, {"quantity": "reaction energy", "definition": "The energy of the products apart less that of the surface before the step. It's negative where the step releases energy. The surface after was relaxed from this path's end, and may not be in its lowest form.", "eV": {"r²SCAN+rVV10": 5.74, "rev-vdW-DF2": 5.2, "RPBE": 3.35}, "agreement": "The slab's 2 methods with dispersion agree on the sign, and span 0.54 eV, or 9% of r²SCAN+rVV10's value. RPBE, without dispersion, has the same sign as r²SCAN+rVV10.", "zero_point_term_to_add_eV": {"r²SCAN+rVV10": -0.04}}, {"quantity": "reaction energy before anything leaves", "definition": "The energy of the path's end less that of the surface before the step. The path's end may not be the adsorbed product's lowest form.", "eV": {"r²SCAN+rVV10": 1.06, "rev-vdW-DF2": 0.98, "RPBE": 0.9}, "agreement": "The slab's 2 methods with dispersion agree on the sign, and span 0.08 eV, or 8% of r²SCAN+rVV10's value. RPBE, without dispersion, has the same sign as r²SCAN+rVV10.", "zero_point_term_to_add_eV": {"r²SCAN+rVV10": -0.03}}, {"quantity": "desorption energy of what leaves", "definition": "The energy of the products apart less that of the path's end. It includes the surface's relaxation afterwards, and no barrier to it was searched for. The path's end may not be the adsorbed product's lowest form.", "eV": {"r²SCAN+rVV10": 4.68, "rev-vdW-DF2": 4.22, "RPBE": 2.45}, "agreement": "The slab's 2 methods with dispersion agree on the sign, and span 0.46 eV, or 10% of r²SCAN+rVV10's value. RPBE, without dispersion, has the same sign as r²SCAN+rVV10.", "zero_point_term_to_add_eV": {"r²SCAN+rVV10": -0.01}}, {"quantity": "reaction energy to the lowest adsorbed product found", "definition": "The energy of the lowest adsorbed product of a separate search, to which no path was calculated, less that of the surface before the step. In it the adatom is on 3 terrace atoms, and has O at 2.05 Å (on 2 terrace atoms), O at 2.05 Å (on 2 terrace atoms) and Cl at 2.25 Å (clear of the terrace).", "eV": {"r²SCAN+rVV10": 0.74, "rev-vdW-DF2": 0.64}}, {"quantity": "desorption energy from the lowest adsorbed product found", "definition": "The energy of the products apart less that of this adsorbed product. No barrier to it was searched for.", "eV": {"r²SCAN+rVV10": 5.0, "rev-vdW-DF2": 4.56, "RPBE": 3.04}, "agreement": "The slab's 2 methods with dispersion agree on the sign, and span 0.44 eV, or 9% of r²SCAN+rVV10's value. RPBE, without dispersion, has the same sign as r²SCAN+rVV10."}], "rate_constants": {"about": "log₁₀ of rates in s⁻¹ over one saddle at one site, by harmonic transition-state theory. Each takes its method's energies, and r²SCAN+rVV10's quantum vibrations of the atoms that the zero-point terms cover, with those under 50 cm⁻¹ raised to that. The spread is that of the methods with dispersion. It isn't the whole error, since tunnelling, other paths, anharmonic motion and the other atoms' entropy are left out. None is given where a barrier is too low for the theory, or from a molecule that the method binds by under 3kT. They haven't been checked against measurements, and aren't rates of growth or etching.", "tables": [{"of": "From the surface before the step over the saddle. The products lie above this saddle, so the whole step can be far slower.", "rates": [{"celsius": 25, "log10_per_second": {"r²SCAN+rVV10": -5.9, "rev-vdW-DF2": -5.3, "RPBE": -4.7}, "spread_in_decades": 0.6}, {"celsius": 250, "log10_per_second": {"r²SCAN+rVV10": 2.5, "rev-vdW-DF2": 2.8, "RPBE": 3.2}, "spread_in_decades": 0.3}, {"celsius": 600, "log10_per_second": {"r²SCAN+rVV10": 7.0, "rev-vdW-DF2": 7.2, "RPBE": 7.4}, "spread_in_decades": 0.2}]}, {"of": "Backwards from the path's end over the saddle.", "rates": [{"celsius": 25, "log10_per_second": {"r²SCAN+rVV10": 10.8, "rev-vdW-DF2": 10.0, "RPBE": 9.2}, "spread_in_decades": 0.8}, {"celsius": 250, "log10_per_second": {"r²SCAN+rVV10": 11.5, "rev-vdW-DF2": 11.0, "RPBE": 10.6}, "spread_in_decades": 0.5}, {"celsius": 600, "log10_per_second": {"r²SCAN+rVV10": 11.9, "rev-vdW-DF2": 11.6, "RPBE": 11.3}, "spread_in_decades": 0.3}]}]}, "notes": ["In rev-vdW-DF2 the atoms' moments differ much from r²SCAN+rVV10's in the surface before the step, the saddle and the path's end.", "In RPBE the atoms' moments differ much from r²SCAN+rVV10's in the surface before the step, the saddle and the path's end."], "states": {"about": "All of these are r²SCAN+rVV10's, unless a key names another method. An atom's number is its place in the cell, and a bonded neighbour is any atom within about 1.3 times the sum of the covalent radii, which at a saddle can be a mere contact. Energies count from the surface before the step, with any arriving gas far away. An imaginary wavenumber is from DFT's curvature along a direction that the optimiser's model gave, so its size is a lower limit. Atoms' moments are Hirshfeld's. Where a molecule has no bound empty level, its LUMO is a state of its box. A d band's centre is taken from 10 eV below the Fermi level to 5 eV above. The dipole is the whole cell's, and is positive where its positive end is on top.", "in_order": [{"state": "the surface before the step", "is": "a minimum", "energy_eV": 0.0, "lengths_Å": {"Ru65–Cl68": 6.07, "Ru57–Cl68": 4.56, "Ru53–Cl68": 2.47}, "bonded_neighbours_Å": {"Ru53": "Cl68 2.47, 9 Ru at 2.58 to 2.75", "Ru57": "9 Ru at 2.56 to 2.72", "Ru65": "O67 2.01, O66 2.01, Ru59 2.28, Ru60 2.49, Ru55 2.49", "Cl68": "Ru53 2.47, Ru52 2.47, Ru49 2.47"}, "bader_charges_e": {"Ru53": 0.08, "Ru57": -0.04, "Ru65": 0.59, "Cl68": -0.48}, "moments_muB": {"cell": 0.73, "Ru53": -0.02, "Ru57": -0.01, "Ru65": 0.66, "Cl68": 0.0}, "work_function_eV": 4.87, "d_band_centres_from_the_fermi_level_eV": {"Ru53": -1.75, "Ru57": -1.71, "Ru65": -1.75}, "dipole_e_Å": 0.16}, {"state": "the path's start", "is": "a minimum", "energy_eV": 0.07, "lengths_Å": {"Ru65–Cl68": 4.47, "Ru57–Cl68": 2.48, "Ru53–Cl68": 2.48}, "other_bonds_since_the_reactants": "Ru56–Cl68 formed, and Ru49–Cl68 and Ru52–Cl68 parted"}, {"state": "the saddle", "is": "a saddle", "energy_eV": 1.16, "lengths_Å": {"Ru65–Cl68": 2.86, "Ru57–Cl68": 2.84, "Ru53–Cl68": 3.62}, "angles_deg": {"Ru57–Cl68–Ru65": 104, "Ru53–Cl68–Ru65": 134}, "imaginary_wavenumber_per_cm": 105, "bonded_neighbours_Å": {"Ru53": "9 Ru at 2.55 to 2.73", "Ru57": "9 Ru at 2.59 to 2.74", "Ru65": "O67 1.94, O66 2.05, Ru55 2.46, Ru59 2.47, Ru60 2.50", "Cl68": "Ru56 2.43"}, "bader_charges_e": {"Ru53": -0.02, "Ru57": 0.04, "Ru65": 0.71, "Cl68": -0.52}, "moments_muB": {"cell": 1.02, "Ru53": -0.02, "Ru57": -0.02, "Ru65": 0.98, "Cl68": 0.01}, "work_function_eV": 5.01, "dipole_e_Å": 0.08, "other_bonds_since_the_reactants": "Ru56–Cl68 and Ru59–O67 formed, and Ru49–Cl68, Ru52–Cl68 and Ru55–O67 parted"}, {"state": "the path's end", "is": "a minimum", "energy_eV": 1.06, "lengths_Å": {"Ru65–Cl68": 2.45, "Ru57–Cl68": 3.51, "Ru53–Cl68": 4.05}, "bonded_neighbours_Å": {"Ru53": "9 Ru at 2.56 to 2.72", "Ru57": "9 Ru at 2.55 to 2.72", "Ru65": "O67 1.96, O66 2.09, Ru55 2.41, Ru59 2.52, Ru60 2.56, Cl68 2.45", "Cl68": "Ru65 2.45, Ru56 2.49"}, "bader_charges_e": {"Ru53": -0.04, "Ru57": -0.01, "Ru65": 0.76, "Cl68": -0.52}, "moments_muB": {"cell": 0.84, "Ru53": -0.02, "Ru57": -0.01, "Ru65": 0.82, "Cl68": 0.02}, "work_function_eV": 5.11, "dipole_e_Å": 0.03, "other_bonds_since_the_reactants": "Ru56–Cl68 and Ru59–O67 formed, and Ru49–Cl68, Ru52–Cl68 and Ru55–O67 parted"}, {"state": "the surface after the step", "is": "a minimum", "bonded_neighbours_Å": {"Ru53": "9 Ru at 2.57 to 2.70", "Ru57": "9 Ru at 2.57 to 2.70"}, "bader_charges_e": {"Ru53": -0.06, "Ru57": -0.06}, "work_function_eV": 5.15, "dipole_e_Å": 0.02}, {"state": "the leaving gas", "is": "a molecule of RuO₂Cl", "lengths_Å": {"Ru65–Cl68": 2.19}, "bonded_neighbours_Å": {"Ru65": "O66 1.66, O67 1.66, Cl68 2.19", "Cl68": "Ru65 2.19"}, "bader_charges_e": {"Ru65": 1.65, "Cl68": -0.39}, "moments_muB": {"molecule": 1.0, "Ru65": 0.69, "Cl68": 0.18}, "homo_lumo_gap_eV": {"r²SCAN+rVV10": 1.36}}]}, "structures": {"about": "Positions in Å of the reacting groups and the atoms that hold them, with the vacuum along +z. The minima and saddles are r²SCAN+rVV10's. The slab is periodic in its plane, so two bonded atoms may be printed a cell apart.", "the path's start": "Ru53 -1.35 10.13 12.31; Ru54 2.66 3.15 12.39; Ru55 1.25 5.40 12.44; Ru56 -0.02 7.80 12.30; Ru57 1.35 10.11 12.31; Ru59 4.23 5.35 12.29; Ru60 2.71 7.87 12.40; Ru64 5.37 7.80 12.40; Ru65 3.01 6.06 14.07; O66 3.97 7.82 13.97; O67 1.98 4.33 13.98; Cl68 -0.01 9.35 14.24", "the saddle": "Ru53 -1.37 10.13 12.30; Ru54 2.68 3.14 12.42; Ru55 1.22 5.43 12.35; Ru56 -0.01 7.81 12.31; Ru57 1.36 10.08 12.32; Ru59 4.18 5.33 12.35; Ru60 2.70 7.86 12.29; Ru64 5.37 7.75 12.40; Ru65 2.72 6.19 14.15; O66 3.90 7.84 13.89; O67 3.37 4.37 13.97; Cl68 0.86 8.34 14.51", "the path's end": "Ru53 -1.35 10.12 12.30; Ru54 2.70 3.13 12.42; Ru55 1.21 5.40 12.31; Ru56 0.01 7.80 12.34; Ru57 1.37 10.12 12.29; Ru59 4.15 5.36 12.32; Ru60 2.71 7.86 12.33; Ru64 5.36 7.74 12.41; Ru65 2.59 6.09 14.17; O66 3.88 7.72 13.93; O67 3.50 4.37 13.95; Cl68 0.77 7.64 14.71"}, "notes_on_the_results": {"doubts": ["The single point of the surface before the step has a force of 0.28 eV/Å, where the run that made its structure had 0.01. That run had no spin, and the single point has moments.", "The single point of the path's start has a force of 0.19 eV/Å, where the run that made its structure had 0.02. That run had no spin, and the single point has moments.", "The single point of the saddle has a force of 0.26 eV/Å, where the run that made its structure had 0.02. That run had no spin, and the single point has moments.", "The single point of the path's end has a force of 0.15 eV/Å, where the run that made its structure had 0.02. That run had no spin, and the single point has moments."]}, "run_times": ["search for an adatom's site with the learned potential PET-MAD and D3(BJ), 2 runs (68 atoms): 340 to 473 s each on 16 vCPUs (Intel Xeon).", "r²SCAN+rVV10 relaxation, with the learned potential PET-MAD choosing the steps, 10 runs (64 to 68 atoms): 129 to 2,066 s each on 16 vCPUs (AMD EPYC, AMD EPYC 9755, Intel Xeon, Intel Xeon 6975P-C).", "r²SCAN+rVV10 single point, with a search for lower electronic states, 17 runs (64 to 68 atoms): 407 to 1,994 s each on 16 vCPUs (AMD EPYC, AMD EPYC 9755, Intel Xeon, Intel Xeon 6975P-C).", "r²SCAN+rVV10 relaxations of a molecule in the DFT code, from several shapes and spins (4 atoms): 1,563 s on 8 vCPUs (Intel Xeon).", "search for the step's paths with the learned potential PET-MAD and D3(BJ) (68 atoms): 1,382 s on 16 vCPUs (AMD EPYC).", "starts for a second search with the learned potential PET-MAD and D3(BJ) (68 atoms): 409 s on 8 vCPUs (AMD EPYC).", "searches for saddles and their ends with a learned potential, and not DFT, 8 runs (68 atoms): 26 to 108 s each on one shared H100.", "single points on a second search's paths with the learned potential PET-MAD and D3(BJ) (68 atoms): 107 s on 4 vCPUs (AMD EPYC).", "r²SCAN+rVV10 search for saddles and their ends in the DFT code, with the learned potential PET-MAD choosing the steps, 3 runs (68 atoms): 1,511 to 47,302 s each on 16 vCPUs (AMD EPYC, Intel Xeon 6975P-C).", "r²SCAN+rVV10 relaxation of a molecule in the DFT code, with the learned potential PET-MAD choosing the steps, 2 runs (4 atoms): 75 to 79 s each on 8 vCPUs (AMD EPYC).", "r²SCAN+rVV10 single point of a molecule in the DFT code, with a search for lower electronic states, 2 runs (4 atoms): 43 s each on 8 vCPUs (AMD EPYC).", "rev-vdW-DF2 single point of a molecule in the DFT code, with a search for lower electronic states (4 atoms): 153 s on 8 vCPUs (Intel Xeon).", "RPBE single point of a molecule in the DFT code, with a search for lower electronic states (4 atoms): 91 s on 8 vCPUs (Intel Xeon).", "rev-vdW-DF2 single point, with a search for lower electronic states, 2 runs (68 atoms): 426 to 473 s each on 16 vCPUs (AMD EPYC 9755, Intel Xeon 6975P-C).", "RPBE single point, with a search for lower electronic states, 2 runs (68 atoms): 371 to 478 s each on 16 vCPUs (AMD EPYC 9755, Intel Xeon 6975P-C).", "rev-vdW-DF2 single points on 3 structures in the DFT code, with a search for lower electronic states (68 atoms): 1,522 s on 16 vCPUs (AMD EPYC 9755).", "RPBE single points on 3 structures in the DFT code, with a search for lower electronic states (68 atoms): 1,486 s on 16 vCPUs (AMD EPYC 9755).", "r²SCAN+rVV10 force constants by finite differences in the DFT code, 4 runs (64 to 68 atoms): 2,024 to 3,541 s each on 16 vCPUs (AMD EPYC 9755, Intel Xeon).", "r²SCAN+rVV10 force constants by finite differences in the DFT code (4 atoms): 611 s on 8 vCPUs (Intel Xeon).", "search for paths from an adatom's other sides with the learned potential PET-MAD and D3(BJ) (68 atoms): 951 s on 16 vCPUs (AMD EPYC).", "relaxations with a learned potential, and not DFT (68 atoms): 1 s on one shared H100.", "r²SCAN+rVV10 rough relaxation of a proposed saddle across its mode in the DFT code, with the learned potential PET-MAD choosing the steps, 6 runs (68 atoms): 166 to 438 s each on 16 vCPUs (AMD EPYC 9755).", "r²SCAN+rVV10 rough relaxation of a proposed minimum in the DFT code, with the learned potential PET-MAD choosing the steps, 4 runs (68 atoms): 147 to 445 s each on 16 vCPUs (AMD EPYC 9755)."]}